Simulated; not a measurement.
{"step": "Si2H6* → 2 SiH3*", "face": "NiSi(010)", "about": "Part of a network of reactions for the thermal atomic layer deposition of NiSi on itself. The slab was cut from the crystal at rev-vdW-DF2's lattice (a = 5.156, b = 3.364, c = 5.600 Å), and is 6.7 Å thick, with its lowest 40% of atoms held and Ni and Si outermost. In rev-vdW-DF2 its surface energy is 16% above that of the lowest face that was tried, (111), at chemical potentials midway between those of the film's equilibria with its two neighbouring solids. In rev-vdW-DF2's tests of this slab with Cl, CO and an adatom, a finer k-mesh than the energies' moved an energy of adsorption by up to 0.01 eV (0.9%), a wider cell (where the site was the same) by 0.05 eV (3.9%), and more held layers by 0.03 eV (2.3%), where the percentages are of those energies' mean size. Large adsorbates in the wide cell also shift the top atoms sideways, by up to 0.5 Å, which those tests don't cover. ", "method": "Plane-wave PAW DFT in our DFT code. rev-vdW-DF2 made the structures and vibrations, from starts that learned potentials proposed, and r²SCAN+rVV10, optB88-vdW and RPBE are single points on those structures. optB88-vdW is close kin to rev-vdW-DF2, so their agreement shows little, and RPBE has no dispersion, so it binds large fragments too weakly. A star marks what is adsorbed. Each fragment is alone in its cell on a clean face, where a film that grows is crowded and rough. Energies are electronic, with no zero-point energy unless they say so. The slab is Ni40Si40, with its lowest 32 atoms held, in a cell of 1.16 nm² by 22.5 Å, with a dipole correction. Its k-mesh is 2×2 shifted for structures and 3×3 shifted for energies, which are extrapolated from a Gaussian smearing of 0.2 eV. Each energy had a search for lower electronic states. rev-vdW-DF2's also tested for a magnet, and the other methods have spin only where it found one. Wavenumbers are with the slab held still, so by the reduced mass the stretch of a bond to one of its atoms is too low, by up to about half where that atom is much the lighter. Reactants and products are each at their lowest found, and apart, from runs that aren't among those timed here. For a metal complex that any cycle doses, a whole silane, H2, O2, O3 and N2O, that is only among the forms in which it lands from the gas. Free molecules and solids were relaxed in rev-vdW-DF2 too, in cells and meshes of their own, and each method has one cutoff for them and the slab. Atoms count as bonded within 1.22 times the sum of their covalent radii plus 0.1 Å, and hollows of different stacking aren't told apart.", "search": "The learned potential PET-MAD began 36 scans and 80 guesses with the bonds half made, and refined the lowest, which it also tried at 24 other places. Another learned potential climbed from 32 copies of the lowest tops. DFT tried 2 of the lowest paths, and a lower one may exist. Moves between sites and conformers are taken to be faster than the step. One calculator jumped between all these structures, which is the likely cause of any warning on its trajectory's energy.", "known_errors": ["Against 15 barriers of small molecules on Ru, Rh, Ir and NiAl, derived from measurements (three are those of functionals that match molecular beams, one of them RPBE), the mean absolute error was 0.41 eV (46% of the mean size) in rev-vdW-DF2, 0.50 (55%) in r²SCAN+rVV10, 0.35 (39%) in optB88-vdW and 0.16 (18%) in RPBE. On average rev-vdW-DF2 put the 7 from the gas 0.56 eV (77%) too low, the 5 splittings on the surface 0.29 eV (31%) too low and the 3 recombinations 0.28 eV (22%) too high. In rev-vdW-DF2, 29 differences between them of over 0.2 eV (0.87 on average) were 58% off, and 86% had the right sign. So rev-vdW-DF2 missed our pass mark (0.2 eV and 25%, with differences under 50% off and 85% right in sign). RPBE met it. Trends between faces are barely tested. No measured case had a halogen, a precursor or a large ligand, or was on Mo or a silicide.", "A random 162 steps were searched again on PET-MAD alone, about three times as hard and from another seed. In rev-vdW-DF2 its top was over 0.1 eV lower (about 14% of a typical barrier) in 24, and that much higher in 11. Only 10 of the lower ones were converged saddles that lead to the products, and those were at most 0.5 eV lower.", "As a test of the program alone, VASP made r²SCAN+rVV10 single points on the same structures for 1099 steps of smaller fragments without spin. Its barriers differed from our DFT code's by a mean 0.004 eV (0.6% of their mean size), and by at most 0.03."], "outcome": "The top is a saddle that was converged on DFT's forces, with a negative curvature along its mode. DFT relaxations from its two sides gave the structures before and after it. Those could stop at 0.05 eV/Å, so either may be a shelf and no true minimum.", "top_above_the_reactants_eV": {"rev-vdW-DF2": 0.42, "r²SCAN+rVV10": 0.41, "optB88-vdW": 0.41, "RPBE": 0.34, "range": "0.08 eV, 20% of their mean size (0.01 eV without RPBE)"}, "top_above_the_free_molecule_eV": {"rev-vdW-DF2": -1.14, "r²SCAN+rVV10": -1.37, "optB88-vdW": -0.98, "RPBE": -0.22, "range": "1.15 eV, 124% of their mean size (0.39 eV without RPBE)", "signs": "agree"}, "rates": {"about": "By transition-state theory, at kT/h over the highest in free energy of the top and the two sides, with no tunnelling, diffusion or count of equivalent paths. Where two fragments meet, a constant is per site, and is to be multiplied by both coverages. The adsorbate's atoms vibrate harmonically on a rigid slab, with imaginary modes and those under 50 cm⁻¹ raised to that, which understates the entropy of what is loosely bound.", "°C": [200, 300, 400], "forward": {"rev-vdW-DF2_zero_point_change_to_the_top_eV": -0.02, "rev-vdW-DF2_prefactor_over_the_top_at_300_°C_per_s": "5.1e+12", "log10_rate_constant_per_s": {"rev-vdW-DF2": [8.4, 9.2, 9.8], "r²SCAN+rVV10": [8.5, 9.3, 9.8], "optB88-vdW": [8.6, 9.3, 9.9], "RPBE": [9.3, 10.0, 10.4], "range": [0.9, 0.8, 0.6], "range_without_RPBE": [0.2, 0.1, 0.1]}}, "backward": {"rev-vdW-DF2_zero_point_change_to_the_top_eV": -0.01, "rev-vdW-DF2_prefactor_over_the_top_at_300_°C_per_s": "1.8e+12", "log10_rate_constant_per_s": {"rev-vdW-DF2": [4.5, 5.8, 6.8], "r²SCAN+rVV10": [3.5, 5.1, 6.1], "optB88-vdW": [4.3, 5.7, 6.6], "RPBE": [4.8, 6.1, 7.0], "range": [1.3, 1.0, 0.9], "range_without_RPBE": [1.0, 0.7, 0.7]}}, "from_the_gas": {"about": "Of an ideal gas that is trapped at every collision, and then either leaves or takes this step, on 15 sites a nm².", "collisions_per_site_and_s_at_10_Pa": [10000.0, 9300.0, 8600.0], "log10_chance_per_collision": {"rev-vdW-DF2": [0.0, 0.0, 0.0], "r²SCAN+rVV10": [0.0, 0.0, 0.0], "optB88-vdW": [0.0, 0.0, 0.0], "RPBE": [-2.9, -3.2, -3.4], "range": [2.9, 3.2, 3.4], "range_without_RPBE": [0.0, 0.0, 0.0]}}}, "in_rev-vdW-DF2": {"apart": {"Si2H6*": "Si to 2 Ni (×2); H to 1 Ni (×2)", "SiH3*": "Si to 1 Ni and 1 Si; H to 1 Ni"}, "along_the_path": {"before": {"eV_against_the_top_on_the_structures_mesh": -0.43, "parting_Si1–Si5_Å": 2.8, "bonded": "Si to 2 Ni (×2); H to 1 Ni (×2)"}, "top": {"eV_against_the_top_on_the_structures_mesh": 0.0, "parting_Si1–Si5_Å": 3.28, "bonded": "Si to 2 Ni and 1 Si (×2); H to 1 Ni (×2)"}, "after": {"eV_against_the_top_on_the_structures_mesh": -0.36, "parting_Si1–Si5_Å": 3.79, "bonded": "Si to 2 Ni; H to 1 Ni (×2); Si to 1 Ni and 1 Si"}}, "at_the_top": {"bonds_to_the_slab_Å": {"Si1–Ni(s)": [2.3, 2.36], "Si1–Si(s)": [2.91], "H4–Ni(s)": [1.69], "Si5–Ni(s)": [2.36, 2.62], "Si5–Si(s)": [2.44], "H6–Ni(s)": [1.71]}, "own_bonds_Å": {"Si1–H2": 1.5, "Si1–H3": 1.49, "Si1–H4": 1.62, "Si5–H6": 1.59, "Si5–H7": 1.5, "Si5–H8": 1.5}, "bader_charge_e": 0.11, "bader_charges_e": {"Si1": 1.9, "H2": -0.64, "H3": -0.64, "H4": -0.55, "Si5": 1.85, "H6": -0.57, "H7": -0.62, "H8": -0.62}, "work_function_eV": {"clean": 5.01, "with_it": 4.77}, "d_band_centre_of_the_bonded_atoms_when_clean_eV": -1.77, "largest_move_of_a_slab_atom_Å": 0.29, "wavenumbers_cm-1": "122i 99 153 171 263 283 294 400 455 468 537 614 678 748 895 937 1137 1183 1530 1599 2092 2106 2115 2138", "structure_Å": "Si1 0.00 0.00 2.07; H2 -1.24 0.23 2.88; H3 1.09 -0.45 2.99; H4 0.56 1.48 1.72; Si5 -0.59 -3.23 2.05; H6 0.74 -4.06 1.76; H7 -0.22 -2.34 3.19; H8 -1.55 -4.21 2.67; Si(s) 1.92 -0.59 -0.03; Ni(s) -0.29 -1.41 0.20; Ni(s) 0.28 1.12 0.09; Si(s) -1.78 -3.09 -0.07; Ni(s) 0.42 -4.02 0.08"}}, "doubts": ["Some of these results are doubtful; see the notes after them."], "notes_on_the_results": {"doubts": ["SiH3* has a pose 0.10 eV lower in rev-vdW-DF2 that counts as broken, though its Si–H distance is only 2.08 Å, so its energy depends on where a bond is taken to end."]}, "run_times": ["a search for a fragment's poses with the learned potential PET-MAD (88 atoms): 516 s on 16 vCPUs (Intel Xeon).", "a search for a step's saddles with the learned potential PET-MAD (88 atoms): 3,518 s on 16 vCPUs (AMD EPYC).", "rev-vdW-DF2 search for a saddle and its ends in our DFT code, with the learned potential PET-MAD choosing the steps (88 atoms): 1,172 s on 16 vCPUs (Intel Xeon).", "rev-vdW-DF2 relaxation of a slab in our DFT code (80 atoms): 40 s on 16 vCPUs (Intel Xeon).", "rev-vdW-DF2 single point on a slab in our DFT code, with a search for lower electronic states, 3 runs (80 to 88 atoms): 25 to 911 s each on 16 vCPUs (AMD EPYC, Intel Xeon).", "r²SCAN+rVV10 single point on a slab in our DFT code, with a search for lower electronic states, 2 runs (80 to 88 atoms): 126 to 243 s each on 16 vCPUs (AMD EPYC, Intel Xeon).", "optB88-vdW single point on a slab in our DFT code, with a search for lower electronic states, 2 runs (80 to 88 atoms): 31 to 48 s each on 16 vCPUs (AMD EPYC, Intel Xeon).", "RPBE single point on a slab in our DFT code, with a search for lower electronic states, 2 runs (80 to 88 atoms): 28 to 34 s each on 16 vCPUs (AMD EPYC).", "searches for saddles and their ends with a learned potential, and not DFT (88 atoms): 31 s on one shared H100.", "rev-vdW-DF2 force constants of an adsorbate by finite differences in our DFT code, 2 runs (88 atoms): 294 to 394 s each on 16 vCPUs (AMD EPYC)."]}